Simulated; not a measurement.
{"formula": "TlZnSbCl6", "space_group": "P312", "property": "spin–orbit splittings at the band edges", "method": {"name": "r²SCAN with spin–orbit coupling", "program": "dft", "known_error": "In our tests on 11 semiconductors with no atom heavier than tellurium, r²SCAN's split-off energies were typically 5% under the measured ones (in Carrier and Wei, arXiv:cond-mat/0403409), while its gaps are usually too narrow, and its spin splittings have had only one test against measurement (Sakano et al., arXiv:1205.3005)."}, "notes": ["The bands, and so the gap, were made self-consistent with spin–orbit coupling, with no atom moved.", "Coordinates of k are in the reciprocal axes of the conventional cell.", "The remaining notes are on the crystal's structure and ground state.", "Without spin–orbit coupling, the gap in r²SCAN+rVV10 of a halide of Tl or Pb is typically about 10% too narrow.", "With spin–orbit coupling a gap in r²SCAN+rVV10 is usually too narrow, so it needn't be nearer the real one than the gap without."], "values": {"r²SCAN_gap_without_the_coupling_eV": 3.32, "r²SCAN_gap_with_the_coupling_eV": 3.07, "valence_top_at": "Γ", "conduction_bottom_at": "near k = (0.67, −0.33, 0.12)", "valence_spin_splitting_meV": 0, "valence_spin_splitting_coefficient_α_eV_Å": 0.05, "conduction_spin_splitting_meV": 250}, "structure": {"cell": {"a": 6.657, "c": 6.818}, "sites": [["Tl", "1a", 0, 0, 0], ["Zn", "1d", "1/3", "2/3", 0.5], ["Sb", "1f", "2/3", "1/3", 0.5], ["Cl", "6l", 0.0225, 0.3821, 0.2858]], "relaxed_in": "r²SCAN+rVV10", "starting_structure": "a calculated one from the Alexandria database"}, "ground_state": {"method": "r²SCAN+rVV10", "program": "dft", "energy_above_hull_meV_per_atom": 61, "magnetic_order": "none"}, "notes_on_the_results": {"notes": ["Without the coupling, neither edge is a threefold level that lies clear of the other bands, so no split-off energy is given.", "Spins at the valence edge: the band's two branches lie within 1 meV of each other. Near Γ they part by 2αk, with a linear coefficient α of 0.05 eV Å in every direction. The spins point towards the point or away from it, in a radial pattern, one way where k lies along [0 0 1] and the other way where it lies across that. Their component along any one axis makes up at most 41% of their squared length, with each direction of k weighted by its splitting squared. Rashba's pattern makes up 0% of the spins' squared length, with the same weights.", "Spins at the conduction edge: the next level's spin isn't opposed to the edge's. The edge and the nearest level with an opposed spin lie 250 meV apart, with their spins along [0 0 1]. The edge is a valley away from the k-points at which time reversal makes them meet, so it has no linear coefficient. Of such points the band comes nearest to the edge at A, 141 meV higher, near which its branches part by 2αk, with α of 0.44 eV Å across [0 0 1] and 0.35 along it."]}, "run_times": {"this_property": ["r²SCAN single point, 2 runs (9 atoms): 16 s (4×4×4 k-mesh) and 25 s (192 k-points) on 4 vCPUs (Intel Xeon).", "r²SCAN single point with band energies, 2 runs (9 atoms, 4×4×4 k-mesh): 24 s (bands at 26 k-points) and 33 s (bands at 55 k-points) on 4 vCPUs (Intel Xeon).", "r²SCAN+SOC single point with band energies (9 atoms, 4×4×4 k-mesh, with a search for the band edges over many further k-points): 28 s on 16 vCPUs (Intel Xeon).", "Together these used 14 vCPU-minutes."]}}